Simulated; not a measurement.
{"material": "amorphous SiO₂/largely crystalline HfO₂ with an oxide layer of 50% Mg and 50% Po, at 10.9×10¹⁴ cations/cm²", "family": "thinner and thicker dipole layers between amorphous silica and largely crystalline hafnia", "design": {"dopant": "Mg", "codopant": "Po", "share": 50, "cations": 12}, "added_cations_1e14_per_cm2": {"Mg": 5.44, "Po": 5.44}, "method": "Learned potentials made this structure. NEP89 quenched the two films, and PET-MAD relaxed them, and then, with every mass set to 25 u, melted the middle of the stack at 5000 K, held it at 3200 K for 4.5 ps, cooled it to 1400 K in 9 ps and then to 100 K, and relaxed it. r²SCAN at 500 eV (PAW, Γ point, dipole correction) then relaxed it for up to 12 steps, towards 0.12 eV/Å. Atoms tagged 0 stayed where the potentials put them, and those tagged 2 moved as one body. The undoped stacks' and crystalline oxides' values were calculated beforehand in the DFT code, with the same PAW files. A threshold shift is the vacuum step of a blank, which is the same stack with a layer of HfO₂, less this stack's. The blank's layer has as many cations as this one. What HSE06 adds to the blank is taken from a blank with eight. No cell was tested for whether bonds still join the silica to the hafnia.", "check_against_measurements": "At this dose the method failed its check. With La, Al and Y, mean shifts from the blank were 0.37 V off, where predicting no shift gives 0.29, though the three came out in the measured order. From the stack with no layer, which wasn't the check's zero, they were 0.20 V off. The measured values were interpolated or scaled from other doses, and the other elements and quantities are unchecked at this one. Measured with Mg alone, in other stacks: −0.2 V (Ritzenthaler et al., ICICDT 2015) and −0.5 V (Sato et al., VLSI Symposium 2008), both at unknown doses. No measured shift was compared for Po.", "limits": "There is no silicon channel, gate metal or fixed charge, and the layer was put at the interface by hand. The potentials have no explicit long-range electrostatics. PET-MAD's energies favour large dipoles more than r²SCAN's do, so it probably exaggerates differences between layers. The slab's free faces can set its gap. The melt's height is fixed by an assumed volume for each oxide, which the added thickness mostly repeats.", "note": "This is one small glass. Its step scatters from glass to glass by 0.6 to 1.2 V, depending on the layer, so only the mean of many is a prediction. A state's shares are as the DFT code divides it among the atoms, and another division would give other shares.", "zero_of_the_shifts": "The blank only adds HfO₂ to HfO₂, which should shift nothing, yet its vacuum step lies 0.41 ± 0.05 V from that of the stack with no layer, for an unknown cause. So the zero of these shifts is unsure by about that much, and those from the blank were mostly more negative than the measured ones.", "threshold_shift_of_all_cells_V": {"mean": -0.661, "standard_error": 0.072, "cells": 127, "mean_from_the_stack_with_no_layer": -0.252}, "r2SCAN": {"vacuum_step_hafnia_less_silica_eV": -0.854, "slab_gap_eV": 3.489, "highest_filled_state_shares": {"O": 0.85, "Si": 0.02, "Hf": 0.01, "Mg": 0.01, "Po": 0.11}, "lowest_empty_state_shares": {"O": 0.51, "Si": 0.02, "Hf": 0.02, "Mg": 0.01, "Po": 0.44}, "threshold_shift_V": -0.583, "largest_force_left_eV_per_angstrom": 0.102, "dopants": {"Mg": {"effective_coordination_number": 4.77, "oxygen_bond_angstrom": 2.057, "share_of_its_oxygens_on_Si": 0.44, "share_of_its_oxygens_on_Hf": 0.63}, "Po": {"effective_coordination_number": 4.39, "oxygen_bond_angstrom": 2.138, "share_of_its_oxygens_on_Si": 0.33, "share_of_its_oxygens_on_Hf": 0.63}}, "Si_O_Si_bridges": 40, "oxygens_on_one_Si": 16, "O_O_bonds": 0}, "structure_from_the_learned_potentials": {"cell_angstrom": [10.5, 10.5, 30.0], "elements": "O O O O Si O Si O O O O O Si O O Si Si Si O Si Si O O O Si O Si O O Si O O O Si O O O O O Si Si O O Si O O O O O Si Si O O O O O O Si Si O Si O O O Si Si O O Si O O Si O Hf Hf O O O O O O O O O O O O Hf O O Hf Hf O O O Hf Hf O O Hf O Hf Hf O Hf Hf Hf Hf O O Hf O Hf O O O O O O O O O O Hf O O O O Hf Hf Hf Hf O O O O Hf O Hf O O Hf O O O O O O Mg O O Po O Po Po O Mg O O O Po Mg Mg O O O Po Mg O Po O Mg O O", "tags": "010011110010000101000110111100010010000011101100100010111111000110101101212112222211122112221222111211121121112222121111211121222112122222212111111111111111111111111111111111", "positions_angstrom": [[7.958, 3.794, 7.772], [6.292, 8.683, 10.147], [5.118, 6.359, 5.472], [9.864, 5.05, 6.221], [2.881, 9.693, 9.671], [0.573, 2.88, 9.68], [2.952, 3.399, 11.464], [8.104, 9.244, 11.945], [9.252, 0.925, 7.923], [0.346, 1.408, 5.79], [2.467, 4.568, 12.464], [6.62, 9.999, 7.786], [1.799, 3.466, 8.734], [5.679, 4.941, 7.561], [5.818, 0.955, 5.613], [1.242, 8.271, 11.663], [1.825, 1.175, 6.468], [6.865, 9.928, 11.101], [1.164, 7.209, 6.679], [4.845, 2.131, 6.164], [5.746, 4.946, 5.928], [6.372, 3.558, 9.887], [6.836, 2.149, 12.369], [1.703, 10.051, 6.473], [0.967, 1.514, 10.46], [5.551, 10.17, 12.004], [8.026, 7.526, 12.18], [9.251, 7.376, 13.2], [5.318, 7.782, 7.802], [0.31, 5.913, 7.253], [3.46, 8.271, 6.127], [6.614, 7.401, 12.932], [8.858, 8.914, 8.952], [5.643, 9.071, 8.735], [2.745, 8.806, 11.075], [2.117, 8.838, 8.552], [7.311, 4.863, 5.463], [4.976, 3.59, 5.412], [1.847, 2.175, 7.756], [2.095, 8.552, 6.954], [9.466, 7.528, 9.578], [3.754, 1.223, 14.396], [7.595, 0.463, 10.084], [9.296, 1.217, 6.294], [0.618, 9.451, 12.583], [2.954, 3.757, 9.831], [4.357, 10.012, 9.053], [9.771, 6.56, 8.278], [8.41, 6.924, 10.686], [6.4, 3.652, 8.245], [5.002, 7.804, 6.202], [8.697, 2.614, 5.718], [0.33, 7.89, 10.388], [8.28, 0.032, 5.744], [10.158, 0.533, 10.364], [7.836, 9.155, 14.974], [1.829, 2.169, 11.751], [8.979, 0.063, 9.286], [3.269, 8.668, 16.371], [1.425, 6.94, 12.55], [6.719, 10.214, 6.149], [3.318, 1.574, 5.89], [5.481, 2.404, 7.674], [9.454, 4.714, 14.404], [9.036, 2.2, 17.351], [8.514, 4.124, 6.275], [2.169, 0.602, 9.862], [6.064, 8.851, 5.524], [6.144, 3.333, 11.516], [6.755, 4.678, 12.328], [1.253, 4.799, 7.985], [2.547, 5.989, 13.291], [6.381, 2.321, 22.765], [9.04, 9.164, 20.477], [7.846, 2.318, 24.157], [4.896, 0.58, 20.882], [10.333, 4.099, 20.83], [1.128, 5.821, 22.768], [1.128, 9.326, 22.764], [1.131, 2.324, 22.774], [9.104, 9.334, 22.567], [3.892, 7.575, 24.523], [7.793, 7.498, 20.644], [6.921, 5.817, 15.284], [4.873, 9.092, 18.927], [6.698, 4.067, 24.587], [3.855, 9.335, 22.568], [0.98, 0.648, 19.362], [5.166, 9.225, 14.431], [3.89, 4.073, 24.534], [5.268, 7.569, 23.058], [7.85, 5.818, 24.156], [4.437, 7.514, 16.229], [1.453, 7.574, 24.576], [9.106, 2.322, 22.575], [5.262, 0.571, 23.057], [3.713, 1.746, 16.675], [1.7, 1.39, 16.098], [10.342, 9.847, 15.211], [0.012, 0.574, 23.059], [10.054, 0.511, 20.818], [6.335, 7.768, 15.308], [3.648, 9.37, 20.463], [6.703, 7.569, 24.583], [3.711, 5.802, 20.404], [6.302, 7.643, 19.208], [7.851, 9.323, 24.153], [1.062, 4.11, 19.177], [7.085, 8.257, 17.244], [10.014, 2.235, 18.703], [2.6, 5.821, 24.153], [6.378, 9.32, 22.768], [2.599, 2.322, 24.162], [9.138, 4.073, 24.531], [2.353, 5.689, 18.709], [1.446, 0.571, 24.586], [5.037, 7.582, 20.968], [10.307, 5.922, 18.915], [2.018, 9.483, 19.109], [0.492, 4.446, 17.051], [9.137, 0.571, 24.532], [2.542, 7.502, 20.512], [2.53, 4.071, 20.618], [8.975, 5.85, 20.441], [6.695, 0.571, 24.582], [5.091, 5.989, 18.941], [3.888, 0.574, 24.53], [1.45, 4.075, 24.588], [0.015, 7.574, 23.055], [3.64, 2.28, 20.426], [1.215, 7.56, 18.991], [0.014, 4.071, 23.062], [10.355, 7.601, 20.881], [9.105, 5.824, 22.571], [9.142, 7.575, 24.524], [3.858, 5.819, 22.571], [2.599, 9.326, 24.152], [3.855, 2.326, 22.576], [5.262, 4.068, 23.062], [7.32, 9.669, 19.652], [6.379, 5.817, 22.772], [9.007, 9.022, 16.644], [5.03, 3.992, 20.81], [5.656, 1.572, 16.126], [10.014, 9.115, 18.628], [7.187, 1.975, 19.57], [2.493, 8.871, 14.884], [3.582, 10.177, 16.854], [4.844, 8.26, 12.63], [7.676, 5.917, 18.678], [3.95, 6.688, 13.274], [5.704, 0.697, 14.115], [1.808, 5.747, 14.769], [7.51, 4.174, 14.237], [6.323, 0.523, 18.431], [8.315, 0.699, 17.354], [10.358, 6.509, 14.522], [9.754, 2.263, 15.903], [8.152, 3.589, 17.433], [4.573, 2.081, 18.563], [1.608, 0.091, 14.364], [8.913, 2.46, 20.584], [2.836, 5.824, 16.662], [7.791, 4.185, 20.577], [9.632, 7.197, 16.287], [3.0, 3.686, 16.323], [6.497, 4.083, 19.017], [9.121, 5.512, 17.243], [4.516, 3.124, 11.748], [1.01, 3.399, 15.42], [2.345, 0.706, 20.827], [9.307, 9.332, 13.582], [2.062, 2.287, 18.845], [2.136, 7.757, 17.165]]}, "structure_after_r2SCAN": {"cell_angstrom": [10.5, 10.5, 30.0], "elements": "O O O O Si O Si O O O O O Si O O Si Si Si O Si Si O O O Si O Si O O Si O O O Si O O O O O Si Si O O Si O O O O O Si Si O O O O O O Si Si O Si O O O Si Si O O Si O O Si O Hf Hf O O O O O O O O O O O O Hf O O Hf Hf O O O Hf Hf O O Hf O Hf Hf O Hf Hf Hf Hf O O Hf O Hf O O O O O O O O O O Hf O O O O Hf Hf Hf Hf O O O O Hf O Hf O O Hf O O O O O O Mg O O Po O Po Po O Mg O O O Po Mg Mg O O O Po Mg O Po O Mg O O", "tags": "010011110010000101000110111100010010000011101100100010111111000110101101212112222211122112221222111211121121112222121111211121222112122222212111111111111111111111111111111111", "positions_angstrom": [[7.958, 3.794, 7.772], [6.317, 8.645, 10.112], [5.118, 6.359, 5.472], [9.864, 5.05, 6.221], [2.896, 9.687, 9.65], [0.601, 2.896, 9.713], [3.039, 3.349, 11.376], [8.148, 9.224, 11.839], [9.252, 0.925, 7.923], [0.346, 1.408, 5.79], [2.446, 4.555, 12.253], [6.62, 9.999, 7.786], [1.799, 3.466, 8.734], [5.679, 4.941, 7.561], [5.818, 0.955, 5.613], [1.296, 8.255, 11.558], [1.825, 1.175, 6.468], [6.889, 9.904, 11.032], [1.164, 7.209, 6.679], [4.845, 2.131, 6.164], [5.746, 4.946, 5.928], [6.403, 3.557, 9.874], [6.885, 2.074, 12.29], [1.703, 10.051, 6.473], [0.989, 1.5, 10.446], [5.582, 10.157, 11.924], [8.107, 7.512, 12.084], [9.377, 7.383, 13.028], [5.318, 7.782, 7.802], [0.31, 5.913, 7.253], [3.46, 8.271, 6.127], [6.716, 7.352, 12.859], [8.858, 8.914, 8.952], [5.643, 9.071, 8.735], [2.806, 8.771, 11.018], [2.117, 8.838, 8.552], [7.311, 4.863, 5.463], [4.976, 3.59, 5.412], [1.847, 2.175, 7.756], [2.095, 8.552, 6.954], [9.48, 7.525, 9.543], [4.036, 1.17, 14.146], [7.595, 0.471, 10.039], [9.296, 1.217, 6.294], [0.702, 9.498, 12.379], [3.034, 3.679, 9.75], [4.357, 10.012, 9.053], [9.771, 6.56, 8.278], [8.421, 6.885, 10.603], [6.4, 3.652, 8.245], [5.002, 7.804, 6.202], [8.697, 2.614, 5.718], [0.37, 7.837, 10.313], [8.28, 0.032, 5.744], [10.155, 0.559, 10.354], [8.057, 9.145, 14.723], [1.921, 2.116, 11.714], [8.988, 0.064, 9.274], [3.585, 8.589, 15.976], [1.478, 6.953, 12.494], [6.719, 10.214, 6.149], [3.318, 1.574, 5.89], [5.481, 2.404, 7.674], [9.73, 4.694, 14.153], [9.35, 2.006, 16.856], [8.514, 4.124, 6.275], [2.159, 0.581, 9.817], [6.064, 8.851, 5.524], [6.225, 3.319, 11.499], [6.934, 4.593, 12.318], [1.253, 4.799, 7.985], [2.673, 5.959, 13.064], [6.823, 2.145, 22.294], [9.425, 9.005, 20.05], [8.288, 2.142, 23.686], [5.374, 0.405, 20.258], [10.733, 3.902, 20.344], [1.57, 5.645, 22.297], [1.571, 9.15, 22.293], [1.573, 2.148, 22.303], [9.546, 9.158, 22.096], [4.334, 7.399, 24.052], [8.197, 7.328, 20.238], [7.243, 5.68, 15.147], [5.205, 8.876, 18.485], [7.14, 3.89, 24.116], [4.297, 9.159, 22.097], [1.346, 0.467, 18.884], [5.396, 9.174, 14.357], [4.333, 3.897, 24.063], [5.71, 7.393, 22.587], [8.293, 5.642, 23.685], [4.704, 7.355, 15.878], [1.896, 7.398, 24.106], [9.549, 2.146, 22.104], [5.704, 0.395, 22.586], [3.969, 1.733, 16.364], [1.944, 1.362, 15.784], [10.646, 9.774, 14.991], [0.454, 0.398, 22.588], [10.471, 0.357, 20.364], [6.632, 7.682, 15.049], [3.98, 9.148, 20.008], [7.146, 7.393, 24.112], [4.105, 5.626, 19.942], [6.69, 7.433, 18.808], [8.293, 9.147, 23.682], [1.416, 3.951, 18.683], [7.402, 8.121, 16.932], [10.382, 2.046, 18.181], [3.043, 5.645, 23.682], [6.82, 9.144, 22.297], [3.041, 2.146, 23.691], [9.58, 3.897, 24.06], [2.71, 5.536, 18.244], [1.889, 0.395, 24.115], [5.428, 7.389, 20.514], [10.666, 5.762, 18.478], [2.355, 9.285, 18.728], [0.734, 4.27, 16.662], [9.58, 0.394, 24.061], [2.928, 7.305, 20.066], [2.898, 3.918, 20.142], [9.348, 5.675, 20.001], [7.137, 0.395, 24.112], [5.454, 5.801, 18.471], [4.331, 0.398, 24.059], [1.892, 3.899, 24.117], [0.458, 7.398, 22.584], [3.968, 2.173, 19.988], [1.567, 7.376, 18.556], [0.457, 3.895, 22.592], [10.757, 7.45, 20.411], [9.547, 5.648, 22.1], [9.585, 7.399, 24.053], [4.3, 5.643, 22.1], [3.042, 9.15, 23.681], [4.298, 2.15, 22.105], [5.705, 3.892, 22.591], [7.682, 9.489, 19.271], [6.821, 5.641, 22.3], [9.278, 8.982, 16.372], [5.427, 3.835, 20.373], [5.932, 1.672, 15.838], [10.396, 9.049, 18.219], [7.592, 1.829, 19.193], [2.81, 8.809, 14.481], [3.824, 10.109, 16.513], [4.903, 8.279, 12.579], [8.038, 5.748, 18.281], [4.081, 6.601, 12.906], [5.993, 0.636, 13.98], [2.048, 5.677, 14.56], [7.823, 4.056, 14.145], [6.522, 0.361, 18.286], [8.623, 0.535, 16.922], [10.609, 6.51, 14.239], [10.01, 2.151, 15.364], [8.464, 3.406, 16.963], [4.954, 2.081, 18.198], [1.867, 0.036, 14.131], [9.317, 2.302, 20.124], [3.27, 5.758, 16.274], [8.176, 4.026, 20.158], [9.922, 7.141, 15.986], [3.302, 3.63, 15.925], [6.877, 3.871, 18.611], [9.416, 5.404, 16.822], [4.591, 3.15, 11.739], [1.29, 3.349, 15.013], [2.773, 0.538, 20.341], [9.485, 9.36, 13.386], [2.45, 2.122, 18.362], [2.436, 7.679, 16.746]]}, "run_times": ["melt and quench of 2 cells with the learned potential PET-MAD, 64 runs (174 atoms): 2,159 to 5,844 s each on 4 vCPUs (AMD EPYC, Intel Xeon).", "r²SCAN relaxation, 128 runs (174 atoms): 508 to 2,954 s each on 16 vCPUs (AMD EPYC, Intel Xeon).", "HSE06 single point, 4 runs (174 atoms): 959 to 1,443 s each on 16 vCPUs (AMD EPYC)."]}